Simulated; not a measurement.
{"formula": "KAg5Cl8", "space_group": "P-1", "property": "orbital make-up of the electronic states", "method": {"name": "r²SCAN+rVV10, with Löwdin's projections of the states", "program": "our DFT code", "known_error": "In our tests on 61 crystals, our DFT code and VASP agreed within 0.05 eV on a centre and 1 point on a share nine times in ten, but another choice of orbitals often changes a share by 10 to 60% of itself, and typically moves a centre by 0.1 eV, or by 0.3 for an early metal's d and 0.7 for a metal's p."}, "notes": ["Our DFT code projects the states on free atoms' orbitals, made orthogonal by Löwdin's method, and our own script averages over energy, so counts and shares are approximate.", "A shell's centre is the mean energy of the middle 80% of its filled states, over all its element's atoms, and its marks are the means around their 10% and 90% points. Its count includes its share of the bonds, so a formally empty shell has one too.", "Energies are from the valence-band top, and states are counted down to −12 eV, or −17 for K 3p and Cl 3p. A shell may have gaps between its marks, so its centre is a mean and needn't be a level. Weight in a distant band can pull a mark far out, and the centre too.", "The shares of the highest filled and the lowest empty state are means over any states that are degenerate with them. Those within 0.3 eV can differ, since a flatter band nearby can outweigh that state.", "The rest of the states lies in shells that aren't named, such as most elements' outer s, or in no orbital, as between the atoms. Most metals' empty p shells aren't projected on, so their neighbours' counts and shares take in part of that weight.", "The remaining notes are on the crystal's structure and ground state.", "r²SCAN+rVV10 can choose the wrong magnetic order, or give one to a crystal that really has none."], "caution": "The crystal's structure or ground state is in some doubt; see the notes after the results.", "values": {"filled_shells": {"K 3p": {"electrons_per_atom": 6.0, "centre_eV": -13.03, "lower_mark_eV": -13.1, "upper_mark_eV": -13.0}, "Ag 4d": {"electrons_per_atom": 9.7, "centre_eV": -2.62, "lower_mark_eV": -4.4, "upper_mark_eV": -0.9}, "Cl 3p": {"electrons_per_atom": 5.5, "centre_eV": -2.87, "lower_mark_eV": -4.7, "upper_mark_eV": -0.7}}, "shares_within_0.3_eV_of_the_valence_band_top_percent": {"Cl 3p": 57, "Ag 4d": 41, "the rest": 2}, "shares_within_0.3_eV_of_the_conduction_band_bottom_percent": {"Cl 3p": 58, "Ag 4d": 40, "the rest": 2}, "shares_of_the_highest_filled_state_percent": {"Cl 3p": 61, "Ag 4d": 38, "the rest": 2}, "shares_of_the_lowest_empty_state_percent": {"Cl 3p": 54, "Ag 4d": 43, "the rest": 3}}, "structure": {"cell": {"a": 4.023, "b": 8.788, "c": 9.761, "alpha": 74.48, "beta": 79.47, "gamma": 86.78}, "sites": [["K", "1a", 0, 0, 0], ["Ag", "1e", 0.5, 0.5, 0], ["Ag", "2i", 0.0841, 0.4401, 0.6924], ["Ag", "2i", 0.2123, 0.8344, 0.5909], ["Cl", "2i", 0.1176, 0.6716, 0.8459], ["Cl", "2i", 0.2712, -0.008, 0.33], ["Cl", "2i", 0.3015, 0.3484, 0.4625], ["Cl", "2i", 0.472, 0.7119, 0.1424]], "relaxed_in": "r²SCAN+rVV10", "starting_structure": "a calculated one from the Alexandria database"}, "ground_state": {"method": "r²SCAN+rVV10", "program": "our DFT code", "energy_above_hull_meV_per_atom": 39, "magnetic_order": "antiferromagnetic"}, "notes_on_the_results": {"notes": ["The highest energy at which K 3p holds most of the states is −12.92 eV, and the next band begins 7.40 eV above that.", "The remaining notes are on the crystal's structure and ground state.", "In r²SCAN+rVV10, a gap as narrow as this crystal's is often half the real one, or less."]}, "run_times": {"this_property": ["Our DFT code, r²SCAN+rVV10 single point with density of states (14 atoms, 128 k-points, 588-point k-mesh for the density of states, spin-polarised): 5.4 min on 16 vCPUs (Intel Xeon)."]}}